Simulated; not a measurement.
{"formula": "Mn", "space_group": "Im-3m", "property": "plasma frequency and Fermi velocity", "method": {"name": "r²SCAN", "program": "The DFT code and BoltzTraP2 26.3.1", "known_error": "In our tests on 28 metals, its plasma frequencies missed the measured ones by 13% in the median and were mostly too high, most of all in the magnets Fe and FeSn, at 1.7 and 2.6 times the measured."}, "notes": ["BoltzTraP2 interpolated the bands from 231 irreducible k-points. The sums over the Fermi surface are at 300 K, without spin–orbit coupling. The plasma frequency is Drude's, unscreened. All electrons are taken to have one mean free path λ, which isn't calculated. Correlations that make electrons heavier are left out.", "These are the figures of the magnetic order that is given, and can change much with that order.", "The remaining notes are on the crystal's structure and ground state.", "r²SCAN can give a metal moments that are too large, or that the real one lacks, and can choose the wrong order.", "r²SCAN's large moments on Mn made several metals' volumes over 5% too large in our tests."], "values": {"plasma_frequency_eV": 5.94, "rms_fermi_velocity_1e5_m_per_s": 5.36, "resistivity_times_mean_free_path_1e-16_ohm_m2": 7.68}, "structure": {"cell": {"a": 3.103}, "sites": [["Mn", "2a", 0, 0, 0]], "relaxed_in": "r²SCAN", "starting_structure": "a calculated one from the Alexandria database"}, "ground_state": {"method": "r²SCAN", "program": "dft", "energy_above_hull_meV_per_atom": 0, "magnetic_order": "antiferromagnetic"}, "notes_on_the_results": {"notes": ["On their own k-mesh, these sums have 0.70 states per eV and atom at the Fermi level.", "The remaining notes are on the crystal's structure and ground state.", "The crystal's relaxation began in space group P6_3/mmc with 6 atoms in the primitive cell, and didn't keep that symmetry, though it ended within 0.03 Å of some that it had lacked."]}, "run_times": {"this_property": ["r²SCAN single point with band energies, 3 runs (2 atoms, 6,750 k-points, spin-polarised): from 8 s (bands at 110 k-points) to 11 s (bands at 231 k-points) on 4 vCPUs (AMD EPYC), summing to 28 s.", "BoltzTraP2, band interpolation and Boltzmann transport, 2 runs (2 atoms, 4 bands): 13 s (110 irreducible k-points) and 18 s (231 irreducible k-points) on 4 vCPUs (Intel Xeon).", "Together these used 3.9 vCPU-minutes."]}}